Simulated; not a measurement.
{"material": "amorphous SiO₂/largely crystalline HfO₂ with an oxide layer of 50% Lu and 50% Sr", "family": "dipole layers between amorphous silica and largely crystalline hafnia", "design": {"dopant": "Sr", "codopant": "Lu", "share": 50}, "added_cations_1e14_per_cm2": {"Lu": 3.63, "Sr": 3.63}, "method": "Learned potentials made this structure. NEP89 quenched the two films, and PET-MAD relaxed them, and then, with every mass set to 25 u, melted the middle of the stack at 5000 K, held it at 3200 K for 4.5 ps, cooled it to 1400 K in 9 ps and then to 100 K, and relaxed it. r²SCAN at 500 eV (PAW, Γ point, dipole correction) then relaxed it for up to 12 steps, towards 0.12 eV/Å. Atoms tagged 0 stayed where the potentials put them, and those tagged 2 moved as one body. The undoped stacks' and crystalline oxides' values were calculated beforehand in the DFT code, with the same PAW files. A threshold shift is the vacuum step of a blank, which is the same stack with a layer of HfO₂, less this stack's.", "check_against_measurements": "This method missed its check: for six elements, differences between mean shifts were 0.32 V off, where 0.25 was allowed and predicting no change gives 0.44. That supports a large change's direction, and not its size. The other quantities are unchecked. No measured shift was compared for Lu. Measured with Sr alone, in other stacks: the most negative of five caps of unknown dose (Kirsch et al., Applied Physics Letters, 2008), whose shifts were 0.25 to 0.6 V in size (Sivasubramani et al., VLSI Symposium 2007).", "limits": "There is no silicon channel, gate metal or fixed charge, and the layer was put at the interface by hand. The potentials have no explicit long-range electrostatics. PET-MAD's energies favour large dipoles more than r²SCAN's do, so it probably exaggerates differences between layers. The slab's free faces can set its gap. The melt's height is fixed by an assumed volume for each oxide, which the added thickness mostly repeats.", "note": "This is one small glass. Its step scatters from glass to glass by 0.6 to 1.2 V, depending on the layer, so only the mean of many is a prediction. A state's shares are as the DFT code divides it among the atoms, and another division would give other shares.", "zero_of_the_shifts": "The blank only adds HfO₂ to HfO₂, which should shift nothing, yet its vacuum step lies 0.26 ± 0.05 V from that of the stack with no layer, for an unknown cause. So the zero of these shifts is unsure by about that much, and those from the blank were mostly more negative than the measured ones.", "threshold_shift_of_all_cells_V": {"mean": -0.801, "standard_error": 0.08, "cells": 128, "mean_from_the_stack_with_no_layer": -0.537}, "r2SCAN": {"vacuum_step_hafnia_less_silica_eV": -0.172, "slab_gap_eV": 3.349, "highest_filled_state_shares": {"O": 0.9, "Si": 0.0, "Hf": 0.01, "Sr": 0.03, "Lu": 0.07}, "lowest_empty_state_shares": {"O": 0.63, "Si": 0.09, "Hf": 0.14, "Sr": 0.06, "Lu": 0.08}, "threshold_shift_V": -1.057, "largest_force_left_eV_per_angstrom": 0.089, "dopants": {"Lu": {"effective_coordination_number": 4.67, "oxygen_bond_angstrom": 2.176, "share_of_its_oxygens_on_Si": 0.25, "share_of_its_oxygens_on_Hf": 0.5}, "Sr": {"effective_coordination_number": 4.58, "oxygen_bond_angstrom": 2.499, "share_of_its_oxygens_on_Si": 0.25, "share_of_its_oxygens_on_Hf": 0.56}}, "Si_O_Si_bridges": 46, "oxygens_on_one_Si": 4, "O_O_bonds": 0}, "structure_from_the_learned_potentials": {"cell_angstrom": [10.5, 10.5, 29.0], "elements": "O Si O O Si Si O O O O O Si O Si O Si O O Si O O O O Si Si O Si O Si O Si O O O Si Si O O Si O O O Si O Si O Si Si Si O O O Si Si O O O Si O O O O O O O Si O O O O O O O O O Hf Hf O O O O O O O O Hf O O O O O O O Hf O O O O O O Hf Hf O O O O Hf O Hf Hf O O O Hf Hf O O O O Hf O O O Hf O Hf O O O Hf Hf Hf O Hf O Hf O Hf Hf Hf Hf O O Hf O O Sr O Sr Sr O Lu Sr O O Lu O Lu O O O Lu", "tags": "100000110010011000101101101111001010101110010001001100001110001000001010212211122222122112221212211112211111122111121221112122222222221111221111111111111111111111", "positions_angstrom": [[8.424, 9.428, 9.626], [5.124, 1.172, 6.218], [5.323, 3.706, 8.556], [8.865, 1.651, 5.921], [7.66, 2.62, 6.44], [10.136, 1.412, 6.891], [7.335, 3.973, 12.17], [3.213, 0.503, 10.497], [8.237, 4.099, 6.187], [4.528, 6.225, 8.562], [2.841, 8.643, 12.678], [8.641, 9.618, 8.048], [7.549, 8.554, 5.196], [1.884, 1.248, 11.151], [2.454, 2.637, 11.705], [0.167, 6.698, 8.582], [8.772, 8.165, 7.346], [3.753, 8.69, 9.023], [2.757, 9.88, 9.369], [9.89, 0.076, 7.769], [0.842, 3.914, 10.029], [5.575, 1.256, 12.806], [0.75, 8.021, 7.786], [9.734, 7.187, 11.65], [1.542, 9.084, 11.879], [2.434, 0.303, 8.081], [7.337, 8.685, 10.588], [8.187, 7.67, 11.524], [2.123, 4.082, 10.981], [3.345, 4.485, 10.022], [5.025, 7.752, 8.606], [9.002, 6.321, 5.377], [6.159, 1.674, 10.237], [10.246, 2.674, 7.919], [8.537, 3.045, 11.809], [6.013, 2.256, 8.753], [0.139, 8.402, 12.298], [3.163, 4.462, 7.158], [10.372, 2.735, 9.542], [1.681, 4.965, 12.263], [6.599, 9.826, 11.477], [3.552, 1.296, 5.837], [1.809, 5.321, 6.856], [1.469, 0.233, 12.382], [9.44, 5.14, 6.406], [1.423, 5.681, 8.409], [2.34, 0.419, 6.472], [0.278, 4.666, 13.127], [8.935, 7.883, 5.737], [7.305, 10.165, 7.323], [1.572, 9.153, 10.243], [9.959, 3.334, 12.627], [4.047, 4.688, 8.55], [1.264, 8.144, 6.236], [5.156, 1.198, 7.856], [0.493, 4.634, 6.136], [6.211, 7.922, 9.707], [6.631, 0.972, 11.635], [8.957, 3.001, 10.218], [9.471, 5.82, 7.883], [0.996, 1.225, 6.066], [10.416, 8.448, 5.333], [9.867, 5.965, 12.704], [2.024, 6.709, 5.99], [6.22, 2.295, 5.728], [6.49, 9.203, 6.275], [7.465, 2.416, 8.044], [5.609, 8.139, 7.13], [10.295, 6.917, 10.138], [2.268, 9.375, 5.949], [0.646, 1.399, 10.13], [5.518, 10.246, 5.54], [4.364, 5.066, 23.754], [7.917, 4.134, 15.47], [6.848, 10.315, 21.986], [8.323, 3.315, 23.373], [9.46, 6.78, 19.728], [5.466, 8.544, 20.148], [0.235, 6.792, 18.169], [1.598, 3.312, 21.988], [4.366, 8.564, 23.751], [6.845, 3.316, 21.991], [9.57, 3.324, 21.786], [4.366, 1.565, 23.751], [2.907, 5.052, 19.978], [5.733, 5.066, 22.281], [4.323, 10.317, 21.794], [0.124, 3.538, 18.108], [2.669, 3.475, 17.847], [1.598, 6.812, 21.99], [1.924, 1.56, 23.801], [9.618, 1.567, 23.74], [2.79, 6.622, 17.971], [0.485, 5.062, 22.273], [0.257, 10.281, 18.118], [7.178, 8.566, 23.802], [1.923, 5.06, 23.803], [0.178, 1.585, 20.004], [2.97, 8.586, 19.619], [2.914, 1.678, 19.83], [1.439, 1.643, 18.312], [0.488, 8.561, 22.27], [4.32, 6.817, 21.795], [5.398, 5.083, 20.107], [8.155, 1.536, 20.0], [0.7, 4.321, 14.668], [6.702, 1.606, 18.525], [8.309, 5.195, 19.344], [7.655, 10.441, 15.973], [0.488, 1.561, 22.27], [7.179, 1.564, 23.801], [7.995, 10.492, 17.955], [8.165, 2.876, 17.888], [9.408, 10.324, 19.63], [4.137, 3.376, 19.659], [1.924, 8.563, 23.801], [2.811, 0.083, 17.923], [6.847, 6.815, 21.991], [1.601, 10.313, 21.985], [1.529, 5.101, 18.563], [5.404, 10.302, 18.228], [5.457, 7.014, 17.985], [9.616, 5.067, 23.747], [9.24, 3.355, 19.608], [9.618, 8.564, 23.742], [8.324, 6.813, 23.374], [4.318, 3.32, 21.796], [9.571, 6.816, 21.785], [7.176, 5.065, 23.804], [3.069, 3.311, 23.38], [8.324, 10.314, 23.371], [5.735, 1.564, 22.279], [9.574, 10.316, 21.785], [3.07, 10.311, 23.377], [0.189, 8.613, 20.138], [6.598, 8.612, 18.324], [5.439, 1.546, 20.18], [4.199, 6.763, 19.614], [3.07, 6.811, 23.38], [5.736, 8.566, 22.279], [3.977, 10.372, 19.722], [8.236, 8.391, 19.441], [0.239, 5.061, 20.185], [1.507, 8.521, 18.154], [1.094, 1.902, 16.338], [4.127, 4.691, 15.187], [3.707, 7.113, 15.618], [9.167, 0.933, 15.292], [6.742, 4.915, 17.4], [6.081, 3.492, 14.101], [8.118, 1.45, 12.077], [4.275, 0.386, 16.349], [0.84, 10.437, 15.039], [4.65, 9.418, 14.978], [1.832, 8.606, 16.245], [4.017, 10.418, 13.288], [6.259, 1.262, 16.221], [2.573, 3.354, 15.465], [3.289, 1.382, 14.731], [7.231, 8.552, 16.387], [5.356, 3.057, 18.108], [9.51, 3.025, 16.043]]}, "structure_after_r2SCAN": {"cell_angstrom": [10.5, 10.5, 29.0], "elements": "O Si O O Si Si O O O O O Si O Si O Si O O Si O O O O Si Si O Si O Si O Si O O O Si Si O O Si O O O Si O Si O Si Si Si O O O Si Si O O O Si O O O O O O O Si O O O O O O O O O Hf Hf O O O O O O O O Hf O O O O O O O Hf O O O O O O Hf Hf O O O O Hf O Hf Hf O O O Hf Hf O O O O Hf O O O Hf O Hf O O O Hf Hf Hf O Hf O Hf O Hf Hf Hf Hf O O Hf O O Sr O Sr Sr O Lu Sr O O Lu O Lu O O O Lu", "tags": "100000110010011000101101101111001010101110010001001100001110001000001010212211122222122112221212211112211111122111121221112122222222221111221111111111111111111111", "positions_angstrom": [[8.404, 9.464, 9.621], [5.124, 1.172, 6.218], [5.323, 3.706, 8.556], [8.865, 1.651, 5.921], [7.66, 2.62, 6.44], [10.136, 1.412, 6.891], [7.206, 3.925, 12.074], [3.167, 0.524, 10.485], [8.237, 4.099, 6.187], [4.528, 6.225, 8.562], [2.82, 8.711, 12.636], [8.641, 9.618, 8.048], [7.549, 8.554, 5.196], [1.812, 1.271, 11.092], [2.389, 2.655, 11.641], [0.167, 6.698, 8.582], [8.772, 8.165, 7.346], [3.753, 8.69, 9.023], [2.748, 9.873, 9.366], [9.89, 0.076, 7.769], [0.789, 3.942, 9.996], [5.571, 1.304, 12.81], [0.75, 8.021, 7.786], [9.669, 7.266, 11.595], [1.505, 9.11, 11.858], [2.434, 0.303, 8.081], [7.294, 8.743, 10.57], [8.129, 7.741, 11.517], [2.068, 4.108, 10.944], [3.317, 4.491, 10.009], [5.025, 7.752, 8.606], [9.002, 6.321, 5.377], [6.127, 1.683, 10.23], [10.246, 2.674, 7.919], [8.462, 3.062, 11.776], [6.013, 2.256, 8.753], [0.091, 8.448, 12.26], [3.163, 4.462, 7.158], [10.316, 2.762, 9.533], [1.598, 4.998, 12.212], [6.549, 9.873, 11.442], [3.552, 1.296, 5.837], [1.809, 5.321, 6.856], [1.393, 0.267, 12.325], [9.44, 5.14, 6.406], [1.423, 5.681, 8.409], [2.34, 0.419, 6.472], [0.159, 4.767, 13.049], [8.935, 7.883, 5.737], [7.305, 10.165, 7.323], [1.544, 9.164, 10.216], [9.875, 3.394, 12.601], [4.047, 4.688, 8.55], [1.264, 8.144, 6.236], [5.156, 1.198, 7.856], [0.493, 4.634, 6.136], [6.199, 7.941, 9.698], [6.613, 1.007, 11.633], [8.903, 3.048, 10.189], [9.471, 5.82, 7.883], [0.996, 1.225, 6.066], [10.416, 8.448, 5.333], [9.746, 6.016, 12.584], [2.024, 6.709, 5.99], [6.22, 2.295, 5.728], [6.49, 9.203, 6.275], [7.465, 2.416, 8.044], [5.609, 8.139, 7.13], [10.25, 6.974, 10.102], [2.268, 9.375, 5.949], [0.569, 1.412, 10.093], [5.518, 10.246, 5.54], [3.85, 5.459, 23.484], [7.595, 4.485, 15.191], [6.334, 10.708, 21.717], [7.809, 3.708, 23.104], [8.985, 7.171, 19.454], [4.979, 8.916, 19.885], [-0.224, 7.197, 17.899], [1.084, 3.705, 21.718], [3.852, 8.957, 23.481], [6.331, 3.709, 21.721], [9.056, 3.717, 21.516], [3.852, 1.958, 23.481], [2.409, 5.445, 19.722], [5.219, 5.459, 22.011], [3.809, 10.71, 21.524], [-0.321, 3.891, 17.86], [2.231, 3.86, 17.631], [1.084, 7.205, 21.72], [1.41, 1.953, 23.531], [9.104, 1.96, 23.47], [2.321, 7.01, 17.711], [-0.029, 5.456, 22.003], [-0.209, 10.664, 17.846], [6.664, 8.96, 23.532], [1.409, 5.453, 23.533], [-0.316, 1.969, 19.743], [2.492, 8.964, 19.375], [2.429, 2.069, 19.598], [0.976, 2.004, 18.099], [-0.026, 8.954, 22.001], [3.806, 7.21, 21.526], [4.908, 5.466, 19.834], [7.671, 1.929, 19.744], [0.497, 4.626, 14.61], [6.241, 1.99, 18.261], [7.835, 5.595, 19.037], [7.128, 10.758, 15.7], [-0.026, 1.954, 22.0], [6.665, 1.957, 23.531], [7.517, 10.865, 17.689], [7.707, 3.263, 17.627], [8.926, 10.702, 19.352], [3.663, 3.765, 19.389], [1.41, 8.956, 23.532], [2.348, 0.455, 17.727], [6.333, 7.208, 21.722], [1.087, 10.706, 21.715], [1.051, 5.495, 18.307], [4.958, 10.664, 18.0], [4.978, 7.394, 17.714], [9.102, 5.461, 23.477], [8.757, 3.751, 19.348], [9.104, 8.957, 23.472], [7.81, 7.206, 23.105], [3.804, 3.714, 21.526], [9.057, 7.209, 21.516], [6.662, 5.458, 23.534], [2.555, 3.704, 23.11], [7.81, 10.707, 23.102], [5.221, 1.958, 22.01], [9.06, 10.709, 21.516], [2.556, 10.704, 23.107], [-0.287, 9.005, 19.862], [6.141, 8.972, 18.084], [4.951, 1.937, 19.905], [3.718, 7.144, 19.352], [2.556, 7.204, 23.11], [5.222, 8.959, 22.009], [3.514, 10.754, 19.481], [7.76, 8.781, 19.214], [-0.256, 5.453, 19.909], [1.07, 8.902, 17.897], [0.736, 2.232, 16.093], [3.901, 5.016, 15.082], [3.394, 7.471, 15.416], [8.678, 1.246, 15.107], [6.272, 5.298, 17.056], [5.774, 3.692, 13.953], [8.126, 1.445, 12.016], [3.831, 0.731, 16.187], [0.376, 10.797, 14.84], [4.43, 9.77, 14.884], [1.503, 9.039, 15.995], [3.813, 10.683, 13.17], [5.803, 1.659, 16.009], [2.33, 3.683, 15.376], [3.04, 1.74, 14.491], [6.839, 8.86, 16.188], [4.889, 3.44, 17.837], [9.099, 3.329, 15.873]]}, "run_times": ["melt and quench of 2 cells with the learned potential PET-MAD, 64 runs (162 atoms): 1,963 to 6,374 s each on 4 vCPUs (AMD EPYC, Intel Xeon).", "r²SCAN relaxation, 128 runs (162 atoms): 132 to 959 s each on 16 vCPUs (AMD EPYC, Intel Xeon).", "HSE06 single point, 4 runs (162 atoms): 443 to 1,154 s each on 16 vCPUs (AMD EPYC, Intel Xeon)."]}